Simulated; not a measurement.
{"formula": "BaScPt", "space_group": "P4/nmm", "property": "relaxed structure and formation energy", "method": {"name": "r²SCAN+rVV10", "program": "dft"}, "notes": ["DFT took every step of the relaxation. No distortion of lower symmetry was looked for, except any that an order of spins or orbitals brings, so the crystal may be unstable against one.", "In our tests the cohesive energies of 22 transition metals missed by 0.4 eV per atom on average, and a compound carries its elements' errors in proportion.", "The states at the Fermi level are averaged over about 0.1 eV."], "caution": "Some of these results are doubtful; see the notes after them.", "structure": {"origin_choice": 2, "cell": {"a": 4.468, "c": 9.211}, "sites": [["Ba", "2c", 0.25, 0.25, 0.3297], ["Sc", "2a", 0.75, 0.25, 0], ["Pt", "2c", 0.25, 0.25, 0.8351]], "relaxed_in": "r²SCAN+rVV10", "before_relaxation": {"source": "a calculated one from the Alexandria database", "space_group": "P4/nmm", "origin_choice": 2, "cell": {"a": 4.509, "c": 9.556}, "sites": [["Ba", "2c", 0.25, 0.25, 0.3226], ["Sc", "2a", 0.75, 0.25, 0], ["Pt", "2c", 0.25, 0.25, 0.8415]]}}, "values": {"formation_energy_eV_per_atom": -0.815, "cohesive_energy_eV_per_atom": 5.0, "band_gap_eV": 0.0, "states_at_fermi_level_per_eV_per_atom": 0.7, "unenhanced_sommerfeld_coefficient_mJ_per_K2_per_mol_of_atoms": 1.65, "density_g_per_cm3": 6.81, "volume_Å3_per_atom": 30.65, "magnetic_order": "antiferromagnetic", "kind_of_order_is_decided_in_this_method": true, "net_moment_μB_per_formula_unit": 0.0, "dimensions_of_bonding": 3, "is_polar": false, "nearest_neighbours_Å": {"Sc–Pt": 2.7, "Ba–Pt": 3.51}, "neighbours": {"Ba": "4 Pt at 3.51 Å, 4 Sc at 3.77 Å and 8 Ba (4 at 4.45 and 4 at 4.47 Å)", "Sc": "4 Pt at 2.70 Å, 4 Sc at 3.16 Å and 4 Ba at 3.77 Å [distorted cuboctahedron]", "Pt": "4 Sc at 2.70 Å and 4 Ba at 3.51 Å"}, "energy_above_hull_meV_per_atom": null}, "notes_on_the_results": {"notes": ["Relaxing this order promised next to no gain, so its structure is the one that was relaxed without spin.", "The energy above the hull has no value, since the competing phases weren't searched for spins that no one atom holds, which could lower them too. Nor were the elements, so the formation energy may be too low. The crystal's state without spin lies at least 56 meV per atom above the hull, by our list of measured and predicted phases in the same method, and perhaps much more.", "Started from a learned potential's guess instead, DFT relaxes the crystal into another form, which isn't clearly lower.", "The formation energy is relative to bcc Ba, hcp Sc (ferromagnetic in r²SCAN+rVV10, unlike the real metal; the moments lower that metal by about 40 meV per Sc atom) and fcc Pt.", "The spin density's absolute value adds up to 0.34 μB per formula unit, and the moments within atomic spheres, without their signs, to 0.02. Before it's relaxed, this state lies 2.1 meV per atom below the one without spin, and 2.2 on a finer k-mesh. DFT often gives a metal weak moments that the real one lacks, so this one's may not be real.", "Its bands and formation energy have no values with spin–orbit coupling, since the run with it ended with other moments than the run without, which may or may not be the coupling's doing. Those runs have no gap, with the coupling or without it."], "on_the_method": {"known_error": "On compounds with a large volume per atom in our tests, it missed measured formation enthalpies by 0.06 eV per atom and volumes by 1.7% on average. Its competing phases and elements may have used any of our builds. Put on one zero, their energies agreed within 0.13 meV per atom in nine of ten, but about one magnetic run in fifty ended in another state."}}, "run_times": {"relaxation_and_ground_state": ["The learned potential PET-MAD, first guess at the structure, which DFT may not use (6 atoms): 10 s on 4 vCPUs (AMD EPYC).", "r²SCAN+rVV10 single point, 25 runs: from 7 s (6 atoms, 192 k-points, light settings) to 49 s (6 atoms, 192 k-points, spin-polarised, light settings) on 4 vCPUs (AMD EPYC), summing to 6.5 min.", "r²SCAN+rVV10 single point, 9 runs (12 atoms, spin-polarised, light settings): from 9 s (128 k-points) to 15 s (96 k-points) on 16 vCPUs (AMD EPYC), summing to 95 s.", "r²SCAN+rVV10 relaxation, 2 runs (6 atoms, 216 k-points, spin-polarised, 7 steps): 16 to 18 s each on 16 vCPUs (AMD EPYC).", "r²SCAN+rVV10 relaxation, 2 runs (6 atoms): 11 s (72 k-points, 4 steps) and 23 s (196 k-points, 6 steps) on 4 vCPUs (AMD EPYC).", "r²SCAN+rVV10 single point, 25 runs: from 10 s (6 atoms, 128 k-points, light settings) to 6.4 min (6 atoms, 1,152 k-points, spin-polarised) on 4 vCPUs (Intel Xeon), summing to 31 min.", "r²SCAN+rVV10 single point with band energies (6 atoms, 512 k-points, bands at 126 k-points, spin-polarised): 2.3 min on 4 vCPUs (Intel Xeon).", "r²SCAN+rVV10 single point with density of states (6 atoms, 128 k-points, 1,024-point k-mesh for the density of states, spin-polarised): 77 s on 4 vCPUs (Intel Xeon).", "r²SCAN+rVV10+SOC single point with density of states (6 atoms, 128 k-points, 1,024-point k-mesh for the density of states): 6.7 min on 4 vCPUs (Intel Xeon).", "Together these used 3.8 vCPU-hours."]}}